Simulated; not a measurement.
{"formula": "MnRhIr4", "space_group": "C2/m", "property": "magnetic ground state among collinear orders", "method": {"name": "r²SCAN", "program": "dft", "known_error": "On metals of V to Ni other than oxides and halides in our tests, it told rightly whether a magnet has a net moment or is an antiferromagnet in 82 of 96, made strong magnets' net moments 14% too large on average, and gave moments to 13 of 22 that have no magnetic order. Its competing phases and elements may have used any of our builds. Put on one zero, their energies agreed within 0.13 meV per atom in nine of ten, but about one magnetic run in fifty ended in another state."}, "notes": ["The moments are spins alone, and a site's is that within a sphere whose radius is about 0.4 of its atom's shortest bond.", "The values with spin–orbit coupling rest on a further run, with no atom moved and the spins started along c. All the others leave it out.", "Plain r²SCAN's moments in the antiferromagnetic metals that we tested were about right where the measured ones are large, but 1 to 2 μB too high where those are about 2 μB or less. Plain r²SCAN also gives moments, small or large, to many metals that have no magnetic order."], "caution": "Some of these results are doubtful; see the notes after them.", "values": {"magnetic_order": "antiferromagnetic", "kind_of_order_is_decided_in_this_method": true, "net_moment_μB_per_formula_unit": 0.0, "site_moments_μB": {"Mn": [3.52, -3.52], "Rh": [0.06, -0.06, 0.0]}, "with_spin_orbit": {"sizes_of_spin_moments_μB": {"Mn": 3.51}}, "without_it_on_the_same_k_points": {"sizes_of_spin_moments_μB": {"Mn": 3.52}}, "list_of_orders": [{"order": "the ground state's order (spins opposed in 5/8 of the Mn–Mn pairs at 4.68 Å and half at 5.41 Å)", "energy_meV_per_magnetic_atom": -74}, {"order": "spins opposed in 1/4 of the Mn–Mn pairs at 4.68 Å and all at 5.41 Å", "energy_meV_per_magnetic_atom": -73}, {"order": "spins opposed in 3/4 of the Mn–Mn pairs at 4.68 Å and all at 5.41 Å", "energy_meV_per_magnetic_atom": -39}, {"order": "spins opposed in 3/4 of the Mn–Mn pairs at 4.68 Å and none at 5.41 Å", "energy_meV_per_magnetic_atom": -33}, {"order": "parallel spins", "energy_meV_per_magnetic_atom": 0}]}, "structure": {"cell": {"a": 4.692, "b": 8.085, "c": 4.685, "beta": 109.5}, "sites": [["Mn", "2a", 0, 0, 0], ["Rh", "2d", 0, 0.5, 0.5], ["Ir", "4g", 0, 0.3326, 0], ["Ir", "4h", 0, 0.1659, 0.5]], "relaxed_in": "r²SCAN", "starting_structure": "a calculated one from the Alexandria database"}, "ground_state": {"method": "r²SCAN", "program": "dft", "energy_above_hull_meV_per_atom": 24}, "notes_on_the_results": {"notes": ["By their coarse meshes of k-points, the list's energies can be several meV off.", "Spins are opposed in 5/8 of the Mn–Mn pairs at 4.68 Å and in half at 5.41 Å.", "This is the lowest state found from eight collinear starts. The list's distances and energies, per Mn, are from rougher runs with fewer k-points, on the structure relaxed from parallel spins. With the two compared states relaxed and with the full k-points, this state lies 76 meV per Mn below parallel spins. The list leaves out further states, from −28 up.", "By our own fit to the orders' energies, the Mn–Mn pairs at 4.68 Å favour opposed spins, yet this order has 3/8 of them parallel. So a non-collinear order, which this search leaves out, is likely to be lower.", "In its magnetic order, a distortion shifts atoms by up to 0.02 Å, which is averaged out in the structure that is given."]}}